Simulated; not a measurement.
{"formula": "Au2BiSb3", "space_group": "R-3", "property": "plasma frequency and Fermi velocity", "method": {"name": "r²SCAN+rVV10", "program": "The DFT code and BoltzTraP2 26.3.1", "known_error": "In our tests on 28 metals, its plasma frequencies missed the measured ones by 13% in the median and were mostly too high, most of all in the magnets Fe and FeSn, at 1.7 and 2.6 times the measured."}, "notes": ["BoltzTraP2 interpolated the bands from 342 irreducible k-points. The sums over the Fermi surface are at 300 K, without spin–orbit coupling. The plasma frequency is Drude's, unscreened. All electrons are taken to have one mean free path λ, which isn't calculated. Correlations that make electrons heavier are left out."], "structure": {"cell": {"a": 9.662, "c": 11.452}, "sites": [["Au", "3a", 0, 0, 0], ["Au", "9e", 0.5, 0, 0], ["Bi", "6c", 0, 0, 0.3689], ["Sb", "18f", 0.0034, 0.2527, 0.8759]], "relaxed_in": "r²SCAN+rVV10", "starting_structure": "a calculated one, made by putting other elements into a structure from the Materials Project or the Crystallography Open Database and relaxing it with the learned potential PET-OMat"}, "values": {"plasma_frequency_eV": 4.58, "rms_fermi_velocity_1e5_m_per_s": 7.59, "resistivity_times_mean_free_path_1e-16_ohm_m2": 18.9, "lowest_plasma_frequency_eV": 4.57, "highest_plasma_frequency_eV": 4.58, "resistivity_times_mean_free_path_along_best_axis_1e-16_ohm_m2": 18.9, "resistivity_times_mean_free_path_along_worst_axis_1e-16_ohm_m2": 18.9}, "ground_state": {"method": "r²SCAN+rVV10", "program": "dft", "energy_above_hull_meV_per_atom": 9, "magnetic_order": "none"}, "notes_on_the_results": {"notes": ["The plasma frequency is 4.58 eV in the ab plane and 4.57 along c, with a root mean square of 4.58. On their own k-mesh, these sums have 0.36 states per eV and atom at the Fermi level."]}, "run_times": {"this_property": ["r²SCAN+rVV10 single point with band energies, 5 runs (12 atoms, 160 k-points): from 13 s (bands at 46 k-points) to 45 s (bands at 320 k-points) on 16 vCPUs (AMD EPYC), summing to 2.7 min.", "BoltzTraP2, band interpolation and Boltzmann transport, 3 runs (12 atoms, 4 bands): from 4 s (46 irreducible k-points) to 4 s (342 irreducible k-points) on 4 vCPUs (AMD EPYC), summing to 12 s.", "Together these used 44 vCPU-minutes."]}}